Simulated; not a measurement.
{"formula": "Na2GeS3", "space_group": "P2_1/c", "property": "electronic permittivity and Born charges", "method": {"name": "HSE06 perturbation theory, with the ions held, on the structure from r²SCAN", "program": "dft", "known_error": "In our tests of HSE06 on 19 crystals without moments, the electronic permittivity was typically 2% from the measured one, and at worst 35% too low."}, "notes": ["The indices and the reflectance, at normal incidence, hold well below the gap and above the vibrations, and the polarisability is by Clausius and Mossotti's relation. A single permittivity is a mean over directions, and the single index and the reflectance follow from the mean electronic permittivity. The principal indices are listed lowest first, and the birefringence is their spread.", "Tensors have x along a and y in the plane of a and b, and a Born tensor is that of the atom at its site's listed position, with a row for each direction of the field. An element's sites are numbered in the structure's order.", "The structure's stability wasn't tested in HSE06.", "The remaining notes are on the crystal's structure and ground state.", "The gap in r²SCAN is typically 20 to 30% too narrow, by our tests."], "caution": "Some of these results are doubtful; see the notes after them.", "structure": {"cell": {"a": 6.878, "b": 15.345, "c": 5.821, "beta": 113.61}, "sites": [["Na", "4e", 0.0499, 0.1671, 0.0155], ["Na", "4e", 0.2804, 0.5312, 0.1645], ["Ge", "4e", 0.4503, 0.1708, 0.6468], ["S", "4e", 0.115, 0.1435, 0.5485], ["S", "4e", 0.326, 0.5671, 0.6717], ["S", "4e", 0.4805, 0.6925, 0.1996]], "relaxed_in": "r²SCAN", "starting_structure": "a calculated one from the Materials Project"}, "values": {"electronic_permittivity": 3.84, "refractive_index": 1.96, "principal_refractive_indices": [1.919, 1.953, 2.005], "birefringence": 0.087, "reflectance_below_the_gap": 0.105, "electronic_polarisability_Å3_per_formula_unit": 16.3, "electronic_permittivity_tensor": [[3.78, 0, -0.16], [0, 3.81, 0], [-0.16, 0, 3.92]], "born_charges_e": [{"site": "Na1", "mean": 1.12, "tensor": [[1.22, 0.17, 0.04], [0.05, 0.92, 0.02], [0.11, 0.11, 1.22]]}, {"site": "Na2", "mean": 1.21, "tensor": [[1.1, -0.14, 0.01], [-0.09, 1.47, -0.03], [-0.03, -0.11, 1.07]]}, {"site": "Ge", "mean": 2.65, "tensor": [[2.58, -0.41, -0.29], [0.21, 2.67, -0.5], [-0.26, 0.48, 2.71]]}, {"site": "S1", "mean": -1.62, "tensor": [[-2.05, -0.24, -0.16], [-0.3, -1.41, -0.03], [-0.18, -0.19, -1.39]]}, {"site": "S2", "mean": -1.7, "tensor": [[-1.55, -0.31, -0.13], [-0.28, -1.87, -0.41], [-0.13, -0.24, -1.68]]}, {"site": "S3", "mean": -1.66, "tensor": [[-1.3, 0.1, 0.53], [0.08, -1.78, -0.44], [0.5, -0.74, -1.92]]}]}, "ground_state": {"method": "r²SCAN", "program": "dft", "energy_above_hull_meV_per_atom": 0, "magnetic_order": "none"}, "notes_on_the_results": {"notes": ["Those differ slightly, which adds to the error of any difference between the runs, and can by itself fail a check.", "The field's k-mesh was a little too coarse. So HSE06's response is corrected by two thirds of the change that r²SCAN shows from that mesh to a converged one, since HSE06's electronic permittivity changed by about that share in our tests. Uncorrected, the mean electronic permittivity is 3.78.", "The remaining notes are on the crystal's structure and ground state.", "Learned potentials relaxed some other structures of this formula and put them higher, and DFT didn't calculate them, so one may still be lower."]}, "run_times": {"this_property": ["HSE06 single point (24 atoms, 6 k-points): 30 s on 16 vCPUs (Intel Xeon).", "HSE06 DFPT permittivity and Born charges with their ground state (24 atoms, 6 k-points): 13 min on 16 vCPUs (AMD EPYC).", "r²SCAN DFPT permittivity and Born charges with their ground state (24 atoms, 6 k-points): 81 s on 16 vCPUs (AMD EPYC).", "r²SCAN DFPT permittivity and Born charges with their ground state (24 atoms, 20 k-points, further k-points of its own for the field's response): 36 s on 16 vCPUs (AMD EPYC).", "Together these used 4.2 vCPU-hours."]}}